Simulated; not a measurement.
{"formula": "InS", "space_group": "Pnnm", "property": "surface energy and band edges", "of": {"face": "(1 1 0)", "termination": "S, with S at 0.36 Å and In at 0.62 Å beneath it as cut"}, "method": {"name": "r²SCAN on a slab, with HSE06 for the band edges that are marked so", "program": "dft", "known_error": "In our tests on ten faces, ionisation energies were on average 0.4 eV off in HSE06 and 0.8 in r²SCAN, and up to 1.1 and 1.7 too low (MgO), and seven faces' affinities 0.3 and 0.4 eV off on average, and up to 0.9 and 1.2; the surface energy is untested."}, "notes": ["The cut breaks 8.7 In–S (2.56 Å) bonds per nm², for the two new faces together.", "The slab is bare and stoichiometric. A learned potential (PET-OMat) chose its cut and starting positions, from which r²SCAN relaxed it, with its middle held. A reconstruction may have been missed.", "The remaining notes are on the crystal's structure and ground state.", "The gap in r²SCAN is typically 20 to 30% too narrow, by our tests."], "caution": "Some of these results are doubtful; see the notes after them.", "values": {"surface_energy_J_per_m2": 0.5, "ionisation_energy_eV": 6.02, "electron_affinity_eV": 4.23, "ionisation_energy_hse06_eV": 6.24, "electron_affinity_hse06_eV": 4.04, "gap_at_face_eV": 1.79, "tensile_surface_stress_averaged_over_directions_N_per_m": -0.3, "outer_atoms_move_out_from_slab_middle_A": {"S": -0.91}}, "structure": {"cell": {"a": 4.706, "b": 10.657, "c": 3.964}, "sites": [["In", "4g", 0.124, 0.1194, 0], ["S", "4g", 0.042, 0.6552, 0]], "relaxed_in": "r²SCAN", "starting_structure": "a calculated one from the Materials Project", "slab": {"atoms": 40, "thickness_A": 21.5, "surface_cell": {"a": 3.96, "b": 11.65, "gamma": 90.0}}}, "ground_state": {"method": "r²SCAN", "program": "dft", "energy_above_hull_meV_per_atom": 0, "magnetic_order": "none"}, "notes_on_the_results": {"notes": ["Relaxing forms new In–S bonds of 2.67 Å in place of severed ones.", "It moves In atoms by up to 1.3 Å, so the values are of a face that has rearranged, and may no longer end as it was cut.", "The gap at the face isn't converged with thickness: a thinner slab's is at most 1.37 eV.", "Another cut of this face, which the learned potential puts about as low or lower, wasn't calculated to the end or failed a check.", "The remaining notes are on the crystal's structure and ground state.", "The crystal's relaxation began in space group P2_1/c with 8 atoms in the primitive cell, and ended within 0.03 Å of the higher symmetry of space group Pnnm."]}, "run_times": {"this_property": ["The learned potential PET-OMat, first guess at the structure, which DFT may not use (8 atoms): 10 s on 4 vCPUs (AMD EPYC).", "The learned potential PET-OMat, screening and relaxations of candidate slabs, 3 runs (at most 128 atoms): from 22 s (1 face) to 5.0 min (13 faces) on 16 vCPUs (AMD EPYC), summing to 6.3 min.", "r²SCAN relaxation in a fixed cell, 6 runs (cell with vacuum): from 11 s (16 atoms, 20 k-points, 7 steps) to 28 s (24 atoms, 10 k-points, 7 steps) on 16 vCPUs (AMD EPYC), summing to 2.0 min.", "r²SCAN single point, 10 runs: from 6 s (8 atoms, 90 k-points) to 46 s (24 atoms, 30 k-points, cell with vacuum) on 4 vCPUs (AMD EPYC), summing to 3.6 min.", "r²SCAN single point (40 atoms, 12 k-points, cell with vacuum): 15 s on 16 vCPUs (AMD EPYC).", "r²SCAN single point with band energies, 2 runs (cell with vacuum): 33 s (24 atoms, 30 k-points, bands at 33 k-points) and 35 s (40 atoms, 12 k-points, bands at 21 k-points) on 16 vCPUs (AMD EPYC).", "r²SCAN single point with band energies, 2 runs (8 atoms, bands at 1 k-point): 5 s (36 k-points) and 6 s (64 k-points) on 4 vCPUs (AMD EPYC).", "HSE06 single point with band energies (8 atoms, 64 k-points, bands at 6 k-points): 21 s on 16 vCPUs (AMD EPYC).", "HSE06 single point, 2 runs (cell with vacuum): 95 s (16 atoms, 12 k-points) and 6.3 min (24 atoms, 8 k-points) on 16 vCPUs (AMD EPYC).", "Together these used 5.1 vCPU-hours.", "These runs were for 4 cuts of its faces together."]}}